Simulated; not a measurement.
{"material": "HfGa₃ on Ge(001)", "family": "metallic compounds on silicon and germanium", "design": {"semiconductor": "Ge", "face": "(001)", "contact": "HfGa3"}, "name": "HfGa₃ on Ge(001)", "semiconductor": "Ge", "semiconductor_face": "(001)", "contact": "HfGa3", "contact_structure": "relaxed from COD 1522705", "contact_space_group": "I4/mmm", "spin": "none, so any magnetic order is left out", "terminating_element": null, "segregated_element": null, "method": "Periodic cells of alternating semiconductor and contact, each with two interfaces and its own orientation of the contact, which takes the strain. The learned potential PET-MAD chose each cell's endings and arrangement. Our DFT code then relaxed all but the semiconductor's middle in r²SCAN (PAW, 480 eV). A barrier joins r²SCAN's Fermi level to the bulk's HSE06 band edges through the electrostatic potential in that middle, with spin–orbit coupling in the valence edge. It and the interface energy are means of the cell's two interfaces. The interface energy is against the bulk semiconductor and the strained contact, whose strain energy is the learned potential's, at the chemical potentials given, which are in the middle of any range that is left free, and against the pure element for any added atoms. That with no reservoir has each cell at the potentials that favour it least, of those that the two crystals allow. A relaxation has settled once its forces are under 0.12 eV/Å and the next step promises under 0.03 eV, or once they are under 0.35 eV/Å and two steps have gained under 0.03 eV.", "check_against_measurements": {"summary": "This method failed its comparison with measurements on such contacts. Against published barriers of 12 compound contacts on Si and Ge, half of them sputtered nitrides and most with one reading, it was 0.30 eV off (root mean square). The difference between two contacts was 0.36 eV off, which is worse than the 0.26 eV of predicting none, and had the right sign in only 7 of 18 pairs that differ by 0.2 eV or more. Three of the nitrides, including the worst miss, had an amorphous layer at the interface, which the calculation lacks, but it fails without them too. SiGe and interface energies are unchecked. So these values are this method's, and aren't known to be a real contact's.", "properties": {}}, "known_limit": "In the comparison with measurements, six of the seven contacts on Ge whose electron barriers were calculated under 0.35 eV measure 0.49 to 0.60 eV. So a low calculated electron barrier on Ge, or a high one for holes, is probably not a real contact's.", "notes": ["every interface is clean and at 0 K; the search lets the outer 3 to 4 Å of each crystal mix, which for a reactive metal can take up most or all of the contact, as that may be only 11 Å thick", "the search is short and can miss the lowest arrangement, and the barriers have no image lowering or band bending", "the k-mesh is shifted to leave out the zone's centre, so states at a band's very edge aren't sampled; a negative barrier means that the Fermi level lies in the band, and its size is rough", "VASP supplied the band edges' small steps from the k-mesh to the true extrema, and the spin–orbit shift"], "caution": "Some of these results are doubtful; see the notes after them.", "electron_barrier_eV": 0.51, "hole_barrier_eV": 0.14, "hse06_band_gap_eV": 0.65, "interface_energy_J_per_m2": 1.09, "interface_energy_with_no_reservoir_J_per_m2": 1.31, "values_are": "means over the cells", "cells_without_a_result": 0, "barrier_standard_error_eV": 0.14, "barrier_standard_error_is": "from these cells' scatter", "chemical_potentials_against_the_elements_eV": {"Ge": 0.0, "Hf": -0.82, "Ga": -0.28}, "cells": [{"contact_face": "(001)", "contact_strains_percent": [4.0, 4.0], "area_angstrom2": 64.4, "formula": "Ga49Ge61Hf18", "electron_barrier_eV": 0.37, "hole_barrier_eV": 0.28, "interface_energy_J_per_m2": 1.06, "rough_electron_barriers_at_the_semiconductors_upper_and_lower_faces_from_the_field_in_its_middle_eV": [0.19, 0.55], "k_mesh": [4, 4, 1], "largest_force_eV_per_angstrom": 0.059, "relaxation_settled": true, "thickest_mixed_layer_angstrom": 0.0, "contact_atoms": 67, "contact_atoms_over_3.6_angstrom_from_the_semiconductors": 48, "structure_from_the_learned_potential": {"lattice_angstrom": [[8.027, 0.0, 0.0], [0.0, 8.027, 0.0], [-4.024, 2.037, 39.758]], "species": ["Ga", "Ga", "Ga", "Ga", "Ga", "Ga", "Ga", "Ga", "Ga", "Ga", "Ga", "Ga", "Hf", "Hf", "Hf", "Hf", "Ge", "Ga", "Ge", "Ge", "Ge", "Ge", "Ge", "Ge", "Ge", "Ge", "Ge", "Ge", "Ge", "Ge", "Ge", "Ge", "Ge", "Ge", "Ge", "Ge", "Ge", "Ge", "Ge", "Ge", "Ge", "Ge", "Ge", "Ge", "Ge", "Ge", "Ge", "Ge", "Ge", "Ge", "Ge", "Ge", "Ge", "Ge", "Ge", "Ge", "Ge", "Ge", "Ge", "Ge", "Ge", "Ge", "Ge", "Ge", "Ge", "Ge", "Ge", "Ge", "Ge", "Ge", "Ge", "Ge", "Ge", "Ge", "Ge", "Ge", "Ge", "Ge", "Hf", "Hf", "Ga", "Ga", "Ga", "Ga", "Ga", "Ga", "Ga", "Ga", "Hf", "Hf", "Hf", "Hf", "Ga", "Ga", "Ga", "Ga", "Ga", "Ga", "Ga", "Ga", "Ga", "Ga", "Ga", "Ga", "Hf", "Hf", "Hf", "Hf", "Ga", "Ga", "Ga", "Ga", "Ga", "Ga", "Ga", "Ga", "Ga", "Ga", "Ga", "Ga", "Hf", "Hf", "Hf", "Hf", "Ga", "Ga", "Ga", "Ga"], "cartesian_positions_angstrom": [[8.04, 4.0, -14.579], [4.022, 4.0, -14.568], [6.035, 1.916, -14.518], [2.015, 1.919, -14.518], [2.017, 6.076, -14.514], [6.034, 6.079, -14.513], [8.034, 8.017, -14.494], [4.025, 8.015, -14.48], [6.04, 3.998, -12.711], [2.015, 3.999, -12.706], [6.036, 8.011, -12.266], [2.023, 8.011, -12.272], [8.04, 1.988, -12.313], [4.027, 1.99, -12.298], [8.042, 6.006, -12.307], [4.028, 5.994, -12.283], [4.016, 3.982, -10.451], [8.031, 3.997, -10.425], [1.983, 1.972, -10.206], [6.065, 1.974, -10.206], [1.984, 6.046, -10.201], [6.062, 6.044, -10.202], [6.042, 8.026, -8.641], [2.011, 8.026, -8.639], [6.006, 4.019, -8.563], [2.019, 4.019, -8.561], [8.037, 8.03, -7.181], [4.025, 8.03, -7.195], [8.026, 4.014, -7.064], [4.014, 4.018, -7.044], [4.014, 6.065, -5.685], [4.014, 1.969, -5.685], [0.001, 6.056, -5.688], [0.001, 1.974, -5.687], [6.02, 2.007, -4.257], [6.02, 6.02, -4.257], [2.007, 2.007, -4.257], [2.007, 6.02, -4.257], [6.02, 4.013, -2.838], [6.02, 8.027, -2.838], [2.007, 4.013, -2.838], [2.007, 8.027, -2.838], [0.0, 0.0, -1.419], [0.0, 4.013, -1.419], [4.013, 0.0, -1.419], [4.013, 4.013, -1.419], [0.0, 2.007, 0.0], [0.0, 6.02, 0.0], [4.013, 2.007, 0.0], [4.013, 6.02, 0.0], [2.007, 6.02, 1.419], [2.007, 2.007, 1.419], [6.02, 6.02, 1.419], [6.02, 2.007, 1.419], [2.007, 8.027, 2.838], [2.007, 4.013, 2.838], [6.02, 8.027, 2.838], [6.02, 4.013, 2.838], [4.013, 4.013, 4.257], [4.013, 0.0, 4.257], [8.027, 4.013, 4.257], [8.027, 0.0, 4.257], [4.022, 6.02, 5.688], [3.996, 2.006, 5.688], [8.009, 6.02, 5.688], [8.035, 2.006, 5.688], [2.001, 6.012, 7.099], [6.014, 1.999, 7.099], [2.002, 2.002, 7.143], [6.015, 6.015, 7.143], [2.003, 7.964, 8.575], [6.016, 3.951, 8.575], [2.002, 4.062, 8.58], [6.014, 0.049, 8.58], [4.003, 8.015, 10.249], [4.005, 4.009, 10.249], [8.019, 8.022, 10.249], [8.017, 4.002, 10.249], [6.015, 6.01, 10.477], [2.001, 1.997, 10.477], [4.145, 2.002, 12.19], [3.877, 6.017, 12.195], [0.132, 6.015, 12.192], [7.89, 2.004, 12.195], [2.003, 4.042, 12.342], [6.017, 0.028, 12.342], [2.002, 7.989, 12.346], [6.015, 3.976, 12.346], [6.019, 2.003, 14.236], [2.006, 6.016, 14.237], [2.009, 2.003, 14.277], [6.022, 6.016, 14.277], [4.016, 4.013, 14.554], [4.016, 8.025, 14.555], [0.002, 8.027, 14.554], [0.002, 4.011, 14.556], [2.006, 8.049, 16.53], [2.006, 3.992, 16.53], [6.019, 8.009, 16.53], [6.019, 4.033, 16.53], [3.989, 2.009, 16.523], [4.027, 6.022, 16.522], [0.013, 2.008, 16.524], [-0.025, 6.022, 16.522], [0.002, 4.016, 18.676], [0.002, 8.027, 18.676], [4.015, 4.016, 18.676], [4.015, 8.027, 18.676], [2.011, 2.012, 18.837], [2.01, 6.025, 18.76], [6.024, 2.011, 18.771], [6.024, 6.025, 18.828], [-0.012, 2.017, 20.873], [0.007, 6.03, 20.882], [4.021, 2.016, 20.874], [4.001, 6.031, 20.882], [2.0, 4.04, 20.877], [2.001, 8.023, 20.878], [6.015, 4.021, 20.877], [6.014, 8.043, 20.878], [6.024, 6.027, 23.058], [6.024, 2.015, 23.057], [2.007, 6.028, 23.062], [2.007, 2.015, 23.054], [0.004, 4.021, 23.053], [0.004, 8.042, 23.053], [4.017, 4.021, 23.049], [4.017, 8.042, 23.056]]}, "structure_relaxed_in_r2scan": {"lattice_angstrom": [[8.027, 0.0, 0.0], [0.0, 8.027, 0.0], [-4.026, 2.035, 39.886]], "species": ["Ga", "Ga", "Ga", "Ga", "Ga", "Ga", "Ga", "Ga", "Ga", "Ga", "Ga", "Ga", "Hf", "Hf", "Hf", "Hf", "Ge", "Ga", "Ge", "Ge", "Ge", "Ge", "Ge", "Ge", "Ge", "Ge", "Ge", "Ge", "Ge", "Ge", "Ge", "Ge", "Ge", "Ge", "Ge", "Ge", "Ge", "Ge", "Ge", "Ge", "Ge", "Ge", "Ge", "Ge", "Ge", "Ge", "Ge", "Ge", "Ge", "Ge", "Ge", "Ge", "Ge", "Ge", "Ge", "Ge", "Ge", "Ge", "Ge", "Ge", "Ge", "Ge", "Ge", "Ge", "Ge", "Ge", "Ge", "Ge", "Ge", "Ge", "Ge", "Ge", "Ge", "Ge", "Ge", "Ge", "Ge", "Ge", "Hf", "Hf", "Ga", "Ga", "Ga", "Ga", "Ga", "Ga", "Ga", "Ga", "Hf", "Hf", "Hf", "Hf", "Ga", "Ga", "Ga", "Ga", "Ga", "Ga", "Ga", "Ga", "Ga", "Ga", "Ga", "Ga", "Hf", "Hf", "Hf", "Hf", "Ga", "Ga", "Ga", "Ga", "Ga", "Ga", "Ga", "Ga", "Ga", "Ga", "Ga", "Ga", "Hf", "Hf", "Hf", "Hf", "Ga", "Ga", "Ga", "Ga"], "cartesian_positions_angstrom": [[8.04, 3.983, -14.628], [4.02, 3.988, -14.627], [6.028, 1.889, -14.549], [2.021, 1.896, -14.548], [2.029, 6.08, -14.531], [6.019, 6.088, -14.532], [8.036, 7.999, -14.534], [4.024, 8.002, -14.537], [6.031, 3.986, -12.744], [2.014, 3.986, -12.733], [6.034, 7.999, -12.248], [2.011, 8.0, -12.249], [8.035, 1.98, -12.325], [4.022, 1.981, -12.325], [8.035, 6.0, -12.315], [4.022, 5.962, -12.271], [4.017, 3.89, -10.37], [8.027, 4.005, -10.463], [1.972, 1.973, -10.208], [6.061, 1.973, -10.211], [2.004, 6.048, -10.198], [6.028, 6.048, -10.199], [6.046, 8.028, -8.636], [1.989, 8.028, -8.634], [5.976, 4.039, -8.556], [2.053, 4.038, -8.557], [8.029, 8.032, -7.162], [4.017, 8.036, -7.204], [8.028, 4.009, -7.101], [4.014, 4.028, -7.026], [4.013, 6.075, -5.678], [4.013, 1.97, -5.684], [0.0, 6.04, -5.691], [0.0, 1.987, -5.686], [6.02, 2.007, -4.257], [6.02, 6.02, -4.257], [2.007, 2.007, -4.257], [2.007, 6.02, -4.257], [6.02, 4.013, -2.838], [6.02, 8.027, -2.838], [2.007, 4.013, -2.838], [2.007, 8.027, -2.838], [0.0, 0.0, -1.419], [0.0, 4.013, -1.419], [4.013, 0.0, -1.419], [4.013, 4.013, -1.419], [0.0, 2.007, 0.0], [0.0, 6.02, 0.0], [4.013, 2.007, 0.0], [4.013, 6.02, 0.0], [2.007, 6.02, 1.419], [2.007, 2.007, 1.419], [6.02, 6.02, 1.419], [6.02, 2.007, 1.419], [2.007, 8.027, 2.838], [2.007, 4.013, 2.838], [6.02, 8.027, 2.838], [6.02, 4.013, 2.838], [4.013, 4.013, 4.257], [4.013, 0.0, 4.257], [8.027, 4.013, 4.257], [8.027, 0.0, 4.257], [4.015, 6.02, 5.683], [4.012, 2.007, 5.682], [8.026, 6.02, 5.683], [8.028, 2.007, 5.682], [2.008, 6.021, 7.126], [6.02, 2.007, 7.125], [2.007, 2.007, 7.109], [6.021, 6.021, 7.11], [2.006, 8.016, 8.585], [6.018, 4.004, 8.586], [2.005, 4.024, 8.585], [6.018, 0.012, 8.587], [4.011, 8.026, 10.327], [4.007, 4.014, 10.327], [8.024, 8.026, 10.326], [8.026, 4.011, 10.326], [6.017, 6.018, 10.589], [2.0, 2.004, 10.592], [4.174, 2.006, 12.183], [3.85, 6.019, 12.187], [0.158, 6.019, 12.185], [7.858, 2.005, 12.183], [2.003, 4.093, 12.302], [6.017, 0.08, 12.301], [2.005, 7.944, 12.301], [6.017, 3.93, 12.301], [6.019, 2.006, 14.262], [2.004, 6.02, 14.263], [2.003, 2.005, 14.168], [6.017, 6.018, 14.172], [4.01, 4.011, 14.452], [4.011, 8.027, 14.453], [-0.002, 8.027, 14.447], [-0.002, 4.011, 14.448], [2.0, 8.048, 16.514], [2.002, 3.996, 16.515], [6.02, 8.002, 16.512], [6.019, 4.041, 16.513], [4.009, 2.008, 16.539], [4.011, 6.02, 16.537], [-0.0, 2.008, 16.538], [-0.006, 6.021, 16.534], [-0.002, 4.015, 18.699], [-0.002, 8.027, 18.698], [4.013, 4.019, 18.7], [4.012, 8.024, 18.698], [2.007, 2.008, 18.814], [2.004, 6.021, 18.748], [6.017, 2.008, 18.738], [6.02, 6.022, 18.824], [-0.01, 2.009, 20.916], [0.01, 6.022, 20.932], [4.02, 2.006, 20.918], [4.002, 6.024, 20.93], [2.004, 4.028, 20.904], [2.007, 8.015, 20.904], [6.018, 4.006, 20.907], [6.016, 8.038, 20.907], [6.015, 6.023, 23.124], [6.016, 2.006, 23.119], [2.008, 6.023, 23.126], [2.007, 2.006, 23.116], [-0.001, 4.008, 23.134], [-0.001, 8.036, 23.126], [4.011, 4.007, 23.13], [4.011, 8.034, 23.14]]}}, {"contact_face": "(001)", "contact_strains_percent": [4.0, 4.0], "area_angstrom2": 80.5, "formula": "Ga50Ge83Hf20", "electron_barrier_eV": 0.65, "hole_barrier_eV": 0.0, "interface_energy_J_per_m2": 1.11, "k_mesh": [4, 4, 1], "largest_force_eV_per_angstrom": 0.042, "relaxation_settled": true, "thickest_mixed_layer_angstrom": 3.2, "contact_atoms": 70, "contact_atoms_over_3.6_angstrom_from_the_semiconductors": 46, "structure_from_the_learned_potential": {"lattice_angstrom": [[4.013, 8.027, 0.0], [-8.027, 4.013, 0.0], [4.596, -0.473, 39.271]], "species": ["Ga", "Ga", "Ga", "Ga", "Ga", "Ga", "Ga", "Ga", "Ga", "Ga", "Hf", "Ga", "Ga", "Ga", "Hf", "Hf", "Ga", "Hf", "Hf", "Ge", "Ge", "Ge", "Ge", "Ge", "Ge", "Ge", "Ga", "Ge", "Ge", "Ge", "Ge", "Ge", "Ge", "Ge", "Ge", "Ge", "Ge", "Ge", "Ge", "Ge", "Ge", "Ge", "Ge", "Ge", "Ge", "Ge", "Ge", "Ge", "Ge", "Ge", "Ge", "Ge", "Ge", "Ge", "Ge", "Ge", "Ge", "Ge", "Ge", "Ge", "Ge", "Ge", "Ge", "Ge", "Ge", "Ge", "Ge", "Ge", "Ge", "Ge", "Ge", "Ge", "Ge", "Ge", "Ge", "Ge", "Ge", "Ge", "Ge", "Ge", "Ge", "Ge", "Ge", "Ge", "Ge", "Ge", "Ge", "Ge", "Ge", "Ge", "Ge", "Ge", "Ge", "Ge", "Ge", "Ge", "Ge", "Ge", "Ge", "Ge", "Ge", "Ge", "Ge", "Hf", "Hf", "Hf", "Hf", "Ga", "Ga", "Ga", "Ga", "Hf", "Ga", "Ga", "Ga", "Ga", "Ga", "Ga", "Ga", "Ga", "Ga", "Ga", "Ga", "Hf", "Hf", "Hf", "Hf", "Hf", "Ga", "Ga", "Ga", "Ga", "Ga", "Ga", "Ga", "Ga", "Ga", "Ga", "Ga", "Ga", "Ga", "Ga", "Ga", "Hf", "Hf", "Hf", "Hf", "Hf", "Ga", "Ga", "Ga", "Ga", "Ga"], "cartesian_positions_angstrom": [[1.336, 6.443, -17.253], [-7.596, 4.859, -17.212], [-2.211, 1.336, -17.242], [-3.894, 10.094, -17.185], [-1.106, 9.734, -17.206], [-4.605, 4.477, -17.17], [0.813, 3.711, -17.167], [-4.212, 7.324, -17.157], [-1.896, 4.102, -17.126], [-1.56, 6.887, -17.16], [0.234, 8.089, -15.212], [-5.93, 6.094, -15.304], [-3.411, 2.864, -14.958], [-0.43, 5.301, -14.931], [-6.328, 3.321, -15.074], [2.462, 4.898, -15.056], [-2.56, 8.554, -14.752], [-0.66, 2.32, -14.923], [-3.194, 5.738, -14.885], [2.899, 7.598, -14.705], [-0.029, 8.049, -12.666], [0.684, 4.05, -12.927], [-4.588, 3.954, -12.86], [-4.409, 8.003, -12.797], [-7.472, 4.0, -12.696], [0.079, 5.973, -11.396], [0.052, 2.068, -11.497], [-4.067, 5.972, -11.463], [-0.074, 10.068, -11.313], [-3.979, 10.003, -11.338], [-1.965, 2.067, -10.068], [-2.0, 5.959, -10.044], [-6.038, 6.044, -9.962], [2.036, 6.061, -9.911], [-2.027, 10.007, -9.857], [2.018, 8.11, -8.568], [-2.018, 4.001, -8.555], [-2.006, 7.953, -8.538], [-6.028, 4.039, -8.51], [2.042, 4.027, -8.52], [0.004, 4.025, -7.13], [4.002, 8.056, -7.102], [0.015, 8.022, -7.127], [-4.012, 4.01, -7.105], [-3.997, 8.015, -7.087], [-0.003, 10.026, -5.687], [-4.012, 6.01, -5.672], [-4.011, 10.045, -5.686], [-0.001, 2.029, -5.681], [0.006, 6.023, -5.689], [2.007, 6.02, -4.257], [-2.007, 2.007, -4.257], [-2.007, 6.02, -4.257], [-2.007, 10.033, -4.257], [-6.02, 6.02, -4.257], [2.007, 8.027, -2.838], [-2.007, 4.013, -2.838], [-2.007, 8.027, -2.838], [-6.02, 4.013, -2.838], [-6.02, 8.027, -2.838], [-4.013, 8.027, -1.419], [0.0, 0.0, -1.419], [0.0, 4.013, -1.419], [0.0, 8.027, -1.419], [-4.013, 4.013, -1.419], [-4.013, 10.033, 0.0], [0.0, 2.007, 0.0], [0.0, 6.02, 0.0], [0.0, 10.033, 0.0], [-4.013, 6.02, 0.0], [-2.007, 6.02, 1.419], [-2.007, 10.033, 1.419], [-6.02, 6.02, 1.419], [2.007, 6.02, 1.419], [-2.007, 2.007, 1.419], [-2.007, 8.027, 2.838], [-6.02, 4.013, 2.838], [-6.02, 8.027, 2.838], [2.007, 8.027, 2.838], [-2.007, 4.013, 2.838], [0.0, 4.013, 4.257], [0.0, 8.027, 4.257], [-4.013, 4.013, 4.257], [-4.013, 8.027, 4.257], [0.0, 0.0, 4.257], [-0.061, 6.002, 5.738], [0.0, 10.027, 5.662], [-4.056, 6.02, 5.621], [-3.961, 10.029, 5.662], [0.027, 2.036, 5.751], [2.051, 5.94, 7.065], [-2.046, 2.114, 7.136], [-2.18, 6.049, 7.145], [-1.963, 10.038, 7.114], [-5.928, 6.046, 7.18], [2.128, 8.022, 8.388], [-2.291, 8.084, 8.635], [-5.576, 8.046, 8.67], [-5.685, 4.008, 8.592], [-2.526, 4.081, 8.681], [-0.059, 3.873, 9.299], [0.034, 7.186, 9.324], [-3.757, 11.519, 9.783], [-3.773, 8.89, 10.933], [-6.927, 6.253, 11.092], [-4.389, 3.398, 10.997], [-1.304, 5.633, 11.102], [-1.677, 2.704, 11.072], [1.462, 5.208, 11.176], [-0.921, 8.672, 11.123], [-4.08, 6.118, 11.311], [1.94, 7.998, 11.224], [-3.271, 11.62, 12.245], [-5.336, 7.635, 13.276], [-2.85, 4.33, 13.293], [-2.469, 7.244, 13.244], [-0.065, 4.025, 13.302], [0.26, 6.825, 13.314], [0.694, 9.641, 13.313], [-5.472, 4.923, 13.372], [-0.63, 1.443, 13.364], [-1.96, 9.833, 13.366], [2.922, 6.258, 13.385], [-0.898, 8.412, 15.52], [-3.302, 11.65, 15.414], [-1.711, 2.829, 15.538], [-4.076, 6.045, 15.504], [1.502, 5.199, 15.529], [-3.703, 8.841, 15.646], [1.908, 8.031, 15.588], [-4.51, 3.22, 15.677], [1.116, 2.413, 15.625], [-1.295, 5.62, 15.499], [-2.488, 7.203, 17.714], [3.147, 6.456, 17.69], [0.7, 9.614, 17.72], [-5.754, 4.804, 17.694], [-0.114, 4.04, 17.713], [-2.124, 10.058, 17.705], [-0.48, 1.178, 17.691], [-2.886, 4.446, 17.718], [-5.303, 7.626, 17.711], [0.285, 6.817, 17.715], [1.919, 8.025, 19.852], [-4.505, 3.209, 19.849], [1.108, 2.422, 19.859], [-1.287, 5.625, 19.9], [-3.721, 8.835, 19.865], [-0.9, 8.423, 19.971], [-3.306, 11.648, 20.028], [-1.699, 2.818, 19.941], [-4.107, 6.028, 19.9], [1.515, 5.226, 19.896]]}, "structure_relaxed_in_r2scan": {"lattice_angstrom": [[4.013, 8.027, 0.0], [-8.027, 4.013, 0.0], [4.658, -0.412, 39.302]], "species": ["Ga", "Ga", "Ga", "Ga", "Ga", "Ga", "Ga", "Ga", "Ga", "Ga", "Hf", "Ga", "Ga", "Ga", "Hf", "Hf", "Ga", "Hf", "Hf", "Ge", "Ge", "Ge", "Ge", "Ge", "Ge", "Ge", "Ga", "Ge", "Ge", "Ge", "Ge", "Ge", "Ge", "Ge", "Ge", "Ge", "Ge", "Ge", "Ge", "Ge", "Ge", "Ge", "Ge", "Ge", "Ge", "Ge", "Ge", "Ge", "Ge", "Ge", "Ge", "Ge", "Ge", "Ge", "Ge", "Ge", "Ge", "Ge", "Ge", "Ge", "Ge", "Ge", "Ge", "Ge", "Ge", "Ge", "Ge", "Ge", "Ge", "Ge", "Ge", "Ge", "Ge", "Ge", "Ge", "Ge", "Ge", "Ge", "Ge", "Ge", "Ge", "Ge", "Ge", "Ge", "Ge", "Ge", "Ge", "Ge", "Ge", "Ge", "Ge", "Ge", "Ge", "Ge", "Ge", "Ge", "Ge", "Ge", "Ge", "Ge", "Ge", "Ge", "Ge", "Hf", "Hf", "Hf", "Hf", "Ga", "Ga", "Ga", "Ga", "Hf", "Ga", "Ga", "Ga", "Ga", "Ga", "Ga", "Ga", "Ga", "Ga", "Ga", "Ga", "Hf", "Hf", "Hf", "Hf", "Hf", "Ga", "Ga", "Ga", "Ga", "Ga", "Ga", "Ga", "Ga", "Ga", "Ga", "Ga", "Ga", "Ga", "Ga", "Ga", "Hf", "Hf", "Hf", "Hf", "Hf", "Ga", "Ga", "Ga", "Ga", "Ga"], "cartesian_positions_angstrom": [[1.316, 6.431, -17.236], [-7.622, 4.85, -17.218], [-2.251, 1.352, -17.235], [-3.896, 10.088, -17.191], [-1.119, 9.716, -17.207], [-4.612, 4.397, -17.164], [0.804, 3.712, -17.181], [-4.214, 7.324, -17.148], [-1.906, 4.083, -17.084], [-1.554, 6.857, -17.157], [0.23, 8.066, -15.192], [-5.942, 6.073, -15.4], [-3.454, 2.798, -14.781], [-0.414, 5.326, -14.768], [-6.331, 3.277, -15.039], [2.443, 4.924, -15.04], [-2.597, 8.509, -14.702], [-0.696, 2.333, -14.89], [-3.19, 5.665, -14.861], [2.914, 7.605, -14.64], [-0.036, 8.042, -12.648], [0.72, 4.027, -12.853], [-4.659, 3.972, -12.778], [-4.487, 8.01, -12.745], [-7.412, 4.001, -12.64], [0.077, 5.965, -11.356], [0.052, 2.056, -11.454], [-4.092, 5.984, -11.403], [-0.095, 10.06, -11.276], [-3.985, 10.006, -11.305], [-1.978, 2.058, -10.041], [-2.0, 5.95, -10.016], [-6.062, 6.038, -9.905], [2.033, 6.054, -9.878], [-2.04, 10.004, -9.819], [2.012, 8.102, -8.546], [-2.023, 3.992, -8.536], [-2.007, 7.946, -8.518], [-6.036, 4.033, -8.476], [2.039, 4.022, -8.488], [-0.004, 4.026, -7.111], [3.995, 8.048, -7.083], [0.011, 8.017, -7.113], [-4.013, 4.002, -7.089], [-3.999, 8.013, -7.072], [-0.004, 10.021, -5.679], [-4.011, 6.006, -5.667], [-4.01, 10.039, -5.677], [-0.004, 2.026, -5.674], [0.004, 6.02, -5.679], [2.007, 6.02, -4.257], [-2.007, 2.007, -4.257], [-2.007, 6.02, -4.257], [-2.007, 10.033, -4.257], [-6.02, 6.02, -4.257], [2.007, 8.027, -2.838], [-2.007, 4.013, -2.838], [-2.007, 8.027, -2.838], [-6.02, 4.013, -2.838], [-6.02, 8.027, -2.838], [-4.013, 8.027, -1.419], [0.0, 0.0, -1.419], [0.0, 4.013, -1.419], [0.0, 8.027, -1.419], [-4.013, 4.013, -1.419], [-4.013, 10.033, 0.0], [0.0, 2.007, 0.0], [0.0, 6.02, 0.0], [0.0, 10.033, 0.0], [-4.013, 6.02, 0.0], [-2.007, 6.02, 1.419], [-2.007, 10.033, 1.419], [-6.02, 6.02, 1.419], [2.007, 6.02, 1.419], [-2.007, 2.007, 1.419], [-2.007, 8.027, 2.838], [-6.02, 4.013, 2.838], [-6.02, 8.027, 2.838], [2.007, 8.027, 2.838], [-2.007, 4.013, 2.838], [0.0, 4.013, 4.257], [0.0, 8.027, 4.257], [-4.013, 4.013, 4.257], [-4.013, 8.027, 4.257], [0.0, 0.0, 4.257], [-0.062, 6.001, 5.735], [0.008, 10.025, 5.647], [-4.052, 6.017, 5.612], [-3.965, 10.028, 5.665], [0.04, 2.035, 5.736], [2.04, 5.954, 7.073], [-2.03, 2.126, 7.098], [-2.173, 6.069, 7.128], [-1.952, 10.049, 7.101], [-5.931, 6.033, 7.163], [2.076, 8.063, 8.381], [-2.323, 8.094, 8.624], [-5.572, 8.02, 8.678], [-5.736, 4.019, 8.614], [-2.536, 4.084, 8.646], [-0.044, 4.061, 9.29], [0.002, 7.291, 9.358], [-3.861, 11.363, 9.633], [-3.773, 8.882, 10.915], [-6.834, 6.445, 11.107], [-4.27, 3.428, 10.914], [-1.224, 5.69, 11.168], [-1.585, 2.743, 10.942], [1.524, 5.299, 11.288], [-0.906, 8.751, 11.217], [-4.016, 6.126, 10.996], [1.943, 8.063, 11.248], [-3.235, 11.738, 12.062], [-5.275, 7.683, 13.296], [-2.824, 4.374, 13.272], [-2.474, 7.291, 13.254], [-0.038, 4.066, 13.331], [0.298, 6.904, 13.38], [0.721, 9.676, 13.356], [-5.451, 4.987, 13.31], [-0.591, 1.442, 13.404], [-2.021, 9.969, 13.427], [3.015, 6.42, 13.425], [-0.882, 8.484, 15.539], [-3.252, 11.707, 15.476], [-1.673, 2.889, 15.534], [-4.049, 6.086, 15.496], [1.561, 5.27, 15.538], [-3.67, 8.886, 15.581], [1.939, 8.09, 15.64], [-4.461, 3.279, 15.628], [1.154, 2.481, 15.596], [-1.247, 5.677, 15.545], [-2.456, 7.288, 17.749], [3.178, 6.488, 17.73], [0.74, 9.68, 17.747], [-5.692, 4.859, 17.732], [-0.055, 4.077, 17.744], [-2.072, 10.099, 17.736], [-0.445, 1.252, 17.724], [-2.848, 4.49, 17.744], [-5.262, 7.685, 17.73], [0.34, 6.861, 17.751], [1.953, 8.066, 19.892], [-4.468, 3.269, 19.895], [1.157, 2.481, 19.901], [-1.258, 5.664, 19.935], [-3.676, 8.882, 19.91], [-0.852, 8.474, 20.016], [-3.269, 11.702, 20.034], [-1.659, 2.851, 19.965], [-4.067, 6.086, 19.931], [1.549, 5.272, 19.977]]}}], "notes_on_the_results": {"notes": ["at electron barriers under 0.28 eV the Fermi level is inside r²SCAN's own conduction band, whose electrons may hold the barrier up", "at hole barriers under 0.02 eV the Fermi level is inside r²SCAN's own valence band, whose holes may hold the barrier up", "in 1 of its 2 cells the two crystals have mixed, so the interface isn't abrupt: the barrier there is that of the mixed layer found, and not of the contact's own crystal and face, and the interface energy includes the heat of that reaction, as far as this thin cell and short search let it go", "the search could add or remove atoms at the chemical potentials given, as if from a reservoir, and the interface energy includes what that gained; had the two crystals been their only source, with pure elements left over, the same cells would give 1.31 J/m², or less if those elements reacted in turn"]}, "run_times": ["structure search with the learned potential PET-MAD, 3 runs (128 to 153 atoms): 616 to 719 s each on 16 vCPUs (AMD EPYC).", "r²SCAN relaxation in our DFT code, 2 runs (128 to 153 atoms): 180 to 524 s each on 16 vCPUs (AMD EPYC).", "r²SCAN single point in our DFT code (128 atoms): 1,124 s on 16 vCPUs (AMD EPYC).", "r²SCAN single point in our DFT code (153 atoms): 319 s on 60 vCPUs (AMD EPYC)."]}